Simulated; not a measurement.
{"formula": "CaNiRhO4", "space_group": "C2/c", "property": "magnetic moments under pressure", "method": {"name": "r²SCAN+U (U = 2.4 eV on Ni), from cells of slightly less and more volume with the shape and atoms relaxed, at 0 K", "program": "dft", "known_error": "In our tests of r²SCAN on three strongly magnetic metals, the net moment's fall with pressure was within 12% of the measured one in two of them, but three times too small in YFe₂, and in 29 crystals whose d ln m/d ln V was 1 or more, another meta-GGA found no magnetic order in half, and typically differed by a factor of two in the rest."}, "notes": ["The remaining notes are on the crystal's structure and ground state.", "r²SCAN+U can choose the wrong magnetic order, or give one to a crystal that really has none.", "With a U, an order of the d orbitals can distort a crystal far more than it really does."], "caution": "The crystal's structure or ground state is in some doubt; see the notes after the results.", "values": {"log_moment_slope_with_log_volume": 0.31, "hydrostatic_bulk_modulus_GPa": 110}, "structure": {"cell": {"a": 7.203, "b": 9.459, "c": 5.817, "beta": 125.73}, "sites": [["Ca", "4e", 0, 0.3895, 0.25], ["Ni", "4a", 0, 0, 0], ["Rh", "4c", 0.25, 0.25, 0], ["O", "8f", 0.0517, 0.2293, 0.5673], ["O", "8f", 0.2398, 0.0405, 0.929]], "relaxed_in": "r²SCAN+U (U = 2.4 eV on Ni)", "starting_structure": "a calculated one from the Alexandria database"}, "ground_state": {"method": "r²SCAN+U", "program": "dft", "energy_above_hull_meV_per_atom": 81, "magnetic_order": "ferrimagnetic"}, "notes_on_the_results": {"notes": ["With 2% less and more volume (steps of 0.02 in ln V), and the shape and atoms relaxed, in the same magnetic order, the pressure changes by +2.38 and −2.02 GPa, which is a bulk modulus of 110 GPa. Each 1% of volume changes a by 0.89%, b by 0.11% and c by 0.38%, and the angles too.", "The integral of the spin density's size, which is 0.36 μB per atom, changes by −0.67% when squeezed and by +0.55% when stretched, so d ln m/d ln V is 0.31. The net moment doesn't change.", "The remaining notes are on the crystal's structure and ground state.", "The crystal's relaxation began in space group Imma with 14 atoms in the primitive cell, and didn't keep that symmetry.", "The gap depends on the magnetic order: on the k-points of the final runs in r²SCAN+U, an order with opposed spins at +6.5 meV per Ni has a gap of about 0.3 eV, where the given order has none.", "The crystal comes out as a metal with its U, which suits insulators: a U favours moments, and an order of charges or orbitals that would open a gap can be missed.", "The ground state leaves out spin–orbit coupling, which is strong on Rh, and can change or remove the moments, and with them the order and any gap."]}, "run_times": {"this_property": ["r²SCAN+U relaxation in a fixed cell, 9 runs (28 atoms, 294 k-points, spin-polarised): from 1.8 min (1 step) to 8.5 min (5 steps) on 16 vCPUs, summing to 36 min."]}}